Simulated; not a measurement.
{"formula": "Sc3IrGa3Ge2", "space_group": "P-62m", "property": "surface energy and work function", "of": {"face": "(1 1 -2 0)", "terminations": ["Ga, with 2 Sc at 0.23 Å beneath it as cut", "2 Ga, with IrGe2 at 0.80 Å beneath it as cut"]}, "method": {"name": "r²SCAN on a slab", "program": "dft", "known_error": "In our r²SCAN tests, work functions were 0.2 eV too low on average and up to 0.7 (37 faces of 16 crystals), and five elements' mean surface energies within 21% of measurement; compounds' are untested."}, "notes": ["The surface stress is rough: in our test on one face of a metal, it went from 0.8 to 1.9 N/m with the mesh and the thickness.", "The slab's two sides differ, so its energy and stress are their means, and any pair of numbers is in the order of the terminations.", "The slab is bare and stoichiometric. A learned potential (PET-OMat) chose its cut and starting positions, from which r²SCAN relaxed it, with its middle held. A reconstruction may have been missed, and no other thickness was tried.", "The values leave out spin–orbit coupling."], "structure": {"cell": {"a": 6.672, "c": 4.049}, "sites": [["Sc", "3f", 0.4116, 0, 0], ["Ir", "1a", 0, 0, 0], ["Ga", "3g", 0.7598, 0, 0.5], ["Ge", "2d", "1/3", "2/3", 0.5]], "relaxed_in": "r²SCAN", "starting_structure": "a calculated one from the Alexandria database", "slab": {"atoms": 36, "thickness_A": 13.3, "surface_cell": {"a": 4.05, "b": 11.56, "gamma": 90.0}}}, "values": {"mean_surface_energy_J_per_m2": 1.23, "work_function_eV": [3.3, 4.54], "mean_tensile_surface_stress_averaged_over_directions_N_per_m": 1.1, "outer_atoms_move_out_from_slab_middle_A": [{"Ga": 0.1}, {"Ga": -0.2}]}, "ground_state": {"method": "r²SCAN", "program": "dft", "energy_above_hull_meV_per_atom": 0, "magnetic_order": "none"}, "notes_on_the_results": {"notes": ["The cut breaks 21.4 Sc–Ga (3.08 to 3.13 Å), 8.5 Ga–Ge (2.59 Å), 8.5 Sc–Ge (2.86 Å), 8.5 Sc–Sc (3.49 Å) and 2.1 Sc–Ir (2.75 Å) bonds per nm², for the two new faces together."]}, "run_times": {"this_property": ["The learned potential PET-OMat, first guess at the structure, which DFT may not use (9 atoms): 11 s on 4 vCPUs (AMD EPYC).", "The learned potential PET-OMat, screening and relaxations of candidate slabs, 3 runs (at most 112 atoms): from 36 s (1 face) to 5.3 min (11 faces) on 16 vCPUs, summing to 7.0 min.", "r²SCAN relaxation in a fixed cell, 3 runs (cell with vacuum): from 24 s (27 atoms, 36 k-points, 6 steps) to 88 s (36 atoms, 36 k-points, 6 steps) on 16 vCPUs, summing to 2.8 min.", "r²SCAN single point, 3 runs (cell with vacuum): from 29 s (27 atoms, 81 k-points) to 36 s (36 atoms, 70 k-points) on 16 vCPUs, summing to 97 s.", "r²SCAN single point, 3 runs (9 atoms): from 21 s (1,377 k-points) to 71 s (1,512 k-points) on 4 vCPUs (AMD EPYC), summing to 2.3 min.", "Together these used 3.2 vCPU-hours.", "These runs were for 3 cuts of its faces together."]}}